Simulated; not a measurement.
{"title": "GaCl(g) → GaCl*, on InAs(001)-β2(2×4)", "sort": "adsorption of a growth species", "process": "epitaxy on InAs from the vapour, or its doping, pretreatment or contamination", "equation": "GaCl(g) → GaCl*", "surface": "InAs(001)-β2(2×4): two As dimers on top and one in a trench. It is clean. In the equation, * marks a group on the surface.", "molecules": ["gallium monochloride"], "series": [{"series": "adsorption of a growth species, as the crystal changes (reaction: GaCl(g) → GaCl*; face: (001)-β2(2×4); cover: none)", "what_changes": "the crystal", "here": "InAs"}, {"series": "adsorption of a growth species, as the reaction changes (crystal: InAs; face: (001)-β2(2×4); cover: none)", "what_changes": "the reaction", "here": "GaCl(g) → GaCl*"}, {"series": "adsorption of a growth species, as the face changes (reaction: GaCl(g) → GaCl*; crystal: InAs; cover: none)", "what_changes": "the face", "here": "(001)-β2(2×4)"}], "method": {"slab": "The slab has 7 atomic layers, and was built at the bulk's r²SCAN+rVV10 lattice constants. Its lowest two layers are held, as is the underside's ending of H on three dangling bonds in four. The top's reconstruction and cover were chosen, and weren't tested against others. For this record DFT relaxed all but the 56 held atoms of the slab's 124 (In₄₄As₅₆H₂₄), in a periodic cell of 17.20 by 17.20 Å at 90° (2.96 nm²) that is 25 Å high.", "dft": "Plane-wave PAW DFT in our DFT code, with a cutoff of 510 eV (around which the plane waves fade out), the single k-point (0.25, 0.25), Gaussian smearing of 0.02 eV and a dipole correction. Each gas is one molecule in a box, at the same cutoff. Structures were converged on r²SCAN+rVV10's own forces, to 0.03 eV/Å unless a doubt says otherwise, by our optimiser, in which a learned potential only chooses the next point. Each energy is then a single point with a search for lower electronic states, magnetic ones included. The values in HSE06-D3(BJ), rev-vdW-DF2 and RPBE are such single points on r²SCAN+rVV10's structures, and not those methods' own minima or saddles. RPBE has no dispersion term, so can put a state that dispersion binds, as it does a large adsorbed molecule, far too high.", "search": "Where a state's sites or forms were searched, that was done with the potential PET-MAD (PET-MAD-S 1.6, learned from r²SCAN without spin), with D3(BJ) added. DFT relaxed the lowest few, and its lowest is given, passing over any that were seen to have split or swapped atoms. A lower form may exist. Further starts, with the atom inside an opened dimer, were built by rule.", "warnings": "The optimiser's points go through the program's interface for dynamics, which can warn of a trajectory's energy whenever the search jumps to an unrelated structure. A real change of electronic state at a given structure shows against its single point, and is then listed as a doubt."}, "known_errors": ["This sort of step hasn't been checked against measurements. Where 17 of our saddles' energies from the gas were set against experiments, mostly for small molecules on silicon and metals, r²SCAN+rVV10 was off by 0.38 eV on average (70% of their mean size), and too low in 16. On the same structures the error was 0.30 eV (55%) in rev-vdW-DF2, 0.28 eV (51%) in RPBE.", "On our structures, mostly of non-metals, VASP's single points repeated 133 of r²SCAN+rVV10's barriers to 0.008 eV on average (1% of their mean size), and 159 reaction energies to 0.012 eV (1%). A finer k-mesh moved such values by under 0.01 eV on average (under 1%), and by 0.17 eV at most.", "Energies are electronic ones, extrapolated to no smearing, with no zero-point, thermal or entropy terms and no spin–orbit coupling. They hold for this slab and coverage, and the slab's size wasn't varied for this case."], "doubts": ["Some of these results are doubtful; see the notes after them."], "values": [{"quantity": "adsorption energy", "definition": "The energy with the molecule in the lowest place that was found, less that of the surface and the molecule apart, so it's negative where it binds. No path from the gas was calculated.", "eV": {"r²SCAN+rVV10": -2.49, "HSE06-D3(BJ)": -2.61, "rev-vdW-DF2": -1.82, "RPBE": -1.19}, "agreement": "The slab's 3 methods with dispersion agree on the sign, and span 0.79 eV, or 32% of r²SCAN+rVV10's value. RPBE, without dispersion, has the same sign as r²SCAN+rVV10."}], "states": {"about": "All of these are r²SCAN+rVV10's, unless a key names another method. An atom's number is its place in the cell, and a bonded neighbour is any atom within about 1.3 times the sum of the covalent radii, which at a saddle can be a mere contact. Bader's charges are left out where their basins were doubtful, and on a slab with covalent bonds between like atoms, where their signs can mislead. Löwdin's are on another scale, and are too positive by the electrons that their orbitals miss, as their mean shows. A slab's gap and edges are those of the whole thin slab at its k-points, surface states and underside included, so they aren't the material's own. Those points omit Γ, so they can overstate even the slab's gap, and serve only to compare states. Where a molecule has no bound empty level, its LUMO is a state of its box. The dipole is the whole cell's, and is positive where its positive end is on top.", "each": [{"state": "the surface", "formula": "In₄₄As₅₆H₂₄", "forms_relaxed_by_dft": 1, "loewdin_charges_e": {"mean of all atoms": 0.03}, "gap_eV": {"r²SCAN+rVV10": 1.1, "HSE06-D3(BJ)": 1.47}, "band_edges_from_the_vacuum_eV": {"r²SCAN+rVV10": {"highest_filled": -5.26, "lowest_empty": -4.15}, "HSE06-D3(BJ)": {"highest_filled": -5.45, "lowest_empty": -3.98}}, "dipole_e_Å": -0.65}, {"state": "GaCl in the gas", "formula": "GaCl", "bonded_neighbours_Å": {"Ga1": "Cl2 2.20", "Cl2": "Ga1 2.20"}, "loewdin_charges_e": {"Ga1": 0.37, "Cl2": -0.3, "mean of all atoms": 0.04}, "homo_lumo_gap_eV": {"r²SCAN+rVV10": 4.64, "HSE06-D3(BJ)": 5.15}}, {"state": "GaCl on the surface", "formula": "GaIn₄₄As₅₆H₂₄Cl", "forms_relaxed_by_dft": 12, "bonded_neighbours_Å": {"Ga125": "Cl126 2.35, As24 2.37, As28 2.37", "Cl126": "Ga125 2.35, In11 2.70"}, "loewdin_charges_e": {"Ga125": 0.33, "Cl126": -0.24, "mean of all atoms": 0.03}, "gap_eV": {"r²SCAN+rVV10": 1.12, "HSE06-D3(BJ)": 1.49}, "band_edges_from_the_vacuum_eV": {"r²SCAN+rVV10": {"highest_filled": -5.31, "lowest_empty": -4.2}, "HSE06-D3(BJ)": {"highest_filled": -5.51, "lowest_empty": -4.03}}, "dipole_e_Å": -0.77, "positions_Å": "In11 10.49 1.98 14.43; As24 15.17 -0.18 13.32; As28 15.08 4.42 13.31; Ga125 14.73 2.11 13.70; Cl126 13.04 2.03 15.34"}]}, "notes_on_the_results": {"doubts": ["With the molecule on it, the slab's own As24–As28 parted, so the adsorption energy includes that opening."]}, "run_times": ["relaxations with the learned potential PET-MAD and D3(BJ) (126 atoms): 134 s on 8 vCPUs (Intel Xeon).", "r²SCAN+rVV10 relaxation in our DFT code, with the learned potential PET-MAD choosing the steps, 13 runs (124 to 126 atoms): 145 to 1,699 s each on 16 vCPUs (AMD EPYC, Intel Xeon).", "r²SCAN+rVV10 single point in our DFT code, with a search for lower electronic states, 13 runs (124 to 126 atoms): 224 to 844 s each on 16 vCPUs (AMD EPYC, Intel Xeon).", "rev-vdW-DF2 single point in our DFT code, with a search for lower electronic states, 2 runs (124 to 126 atoms): 178 to 193 s each on 16 vCPUs (AMD EPYC).", "RPBE single point in our DFT code, with a search for lower electronic states, 2 runs (124 to 126 atoms): 198 to 528 s each on 16 vCPUs (Intel Xeon).", "HSE06-D3(BJ) single point in our DFT code, with a search for lower electronic states, 2 runs (124 to 126 atoms): 43 s each on one H100.", "r²SCAN+rVV10 relaxation of a molecule in our DFT code, with the learned potential PET-MAD choosing the steps (2 atoms): 15 s on 8 vCPUs (AMD EPYC).", "r²SCAN+rVV10 single point of a molecule in our DFT code, with a search for lower electronic states (2 atoms): 13 s on 8 vCPUs (AMD EPYC).", "rev-vdW-DF2 single point of a molecule in our DFT code, with a search for lower electronic states (2 atoms): 8 s on 8 vCPUs (AMD EPYC).", "RPBE single point of a molecule in our DFT code, with a search for lower electronic states (2 atoms): 5 s on 8 vCPUs (AMD EPYC).", "HSE06-D3(BJ) single point of a molecule in our DFT code, with a search for lower electronic states (2 atoms): 11 s on 8 vCPUs (AMD EPYC).", "ωB97M-V single point of a molecule in our DFT code, with a search for lower electronic states (2 atoms): 25 s on 8 vCPUs (AMD EPYC)."]}